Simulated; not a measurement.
{"formula": "PdInGe", "space_group": "F-43m", "property": "Bader charges", "method": {"name": "r²SCAN, with Bader's analysis of the density", "program": "our DFT code", "known_error": "In our tests on over 100 crystals, our DFT code's and VASP's mean charges of an element differed by 0.01 e in the median, and by about 0.3 e at most, in perchlorates, where our DFT code's match a calculation with all the electrons."}, "notes": ["A Bader charge is not an oxidation state: in a salt it's usually smaller, and in an alloy it also counts how the atoms share the space.", "Our own script averages the atoms' charges, and gives any maximum of the density on a bond between two like atoms of a non-metal or metalloid to those atoms.", "Electrons between the atoms, as in an electride, count as an atom's unless the density has a maximum there."], "structure": {"cell": {"a": 6.207}, "sites": [["Pd", "4a", 0, 0, 0], ["In", "4c", 0.25, 0.25, 0.25], ["Ge", "4d", 0.75, 0.75, 0.75]], "relaxed_in": "r²SCAN", "starting_structure": "a calculated one from the Open Quantum Materials Database"}, "values": {"mean_charges_e": {"Pd": -0.73, "In": 0.7, "Ge": 0.03}, "mean_basin_volumes_Å3": {"Pd": 20.1, "In": 19.2, "Ge": 20.4}}, "ground_state": {"method": "r²SCAN", "program": "our DFT code", "energy_above_hull_meV_per_atom": 100, "magnetic_order": "none"}, "run_times": {"this_property": ["Our DFT code, r²SCAN single point with Bader charges (3 atoms, 15×15×15 k-mesh): 12 s on 4 vCPUs (AMD EPYC)."]}}